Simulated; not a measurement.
{"formula": "Cu3Sn", "space_group": "R-3m", "property": "electric field gradients and quadrupole couplings", "method": {"name": "r²SCAN", "program": "dft", "known_error": "In our tests on 74 crystals, 83 quadrupole couplings of various elements lay typically 10% from the measured ones, and within 25% four times in five, though small ones can be far off."}, "notes": ["The gradients are for atoms at rest. Vzz is the tensor's principal value of largest size. A coupling is the size of eQVzz/h, for the isotope's tabulated quadrupole moment Q (Stone, IAEA, INDC(NDS)-0833, 2021). A site's number counts its element's sites in the structure's order.", "Spin–orbit coupling is left out, which can move the gradients at and beside Sn. In our tests it moved some heavy elements' by next to nothing, and Bi's in Bi₂Se₃ by over half.", "The remaining notes are on the crystal's structure and ground state.", "r²SCAN puts grey tin, the reference for Sn, about 0.1 eV per atom too far below white tin, the metal (against the real difference in Mehl et al., arXiv:2010.07168). So a metal's formation energy can be about 0.1 eV too high for each Sn atom, as our fit to measured intermetallics also finds, with a wide scatter. That changes its energy above the hull only where elemental Sn is a competing phase."], "caution": "Some of these results are doubtful; see the notes after them.", "structure": {"cell": {"a": 4.949, "c": 24.594}, "sites": [["Cu", "3a", 0, 0, 0], ["Cu", "6c", 0, 0, 0.1669], ["Cu", "18h", 0.1656, 0.8344, 0.7489], ["Sn", "3b", 0, 0, 0.5], ["Sn", "6c", 0, 0, 0.3612]], "relaxed_in": "r²SCAN", "starting_structure": "a calculated one from the Alexandria database"}, "values": {"sites": {"Cu1": {"Vzz_1e21_V_per_m2": -5.92, "asymmetry": 0.0, "Vzz_axis": "along c", "isotope": "63Cu", "quadrupole_coupling_size_MHz": 31.5, "highest_NQR_line_MHz": 15.7}, "Cu2": {"Vzz_1e21_V_per_m2": -4.67, "asymmetry": 0.0, "Vzz_axis": "along c", "isotope": "63Cu", "quadrupole_coupling_size_MHz": 24.8, "highest_NQR_line_MHz": 12.4}, "Cu3": {"Vzz_1e21_V_per_m2": -5.86, "asymmetry": 0.2, "Vzz_axis": "at 32° to its shortest bond (to Cu)", "isotope": "63Cu", "quadrupole_coupling_size_MHz": 31.2, "highest_NQR_line_MHz": 15.7}, "Sn1": {"Vzz_1e21_V_per_m2": 15.0, "asymmetry": 0.0}, "Sn2": {"Vzz_1e21_V_per_m2": 3.7, "asymmetry": 0.0}}}, "ground_state": {"method": "r²SCAN", "program": "dft", "energy_above_hull_meV_per_atom": 89, "magnetic_order": "none"}, "notes_on_the_results": {"notes": ["By Löwdin's projections, Cu1's d orbitals hold 9.78 electrons, and dxy + dx²−y² − (dxz + dyz)/2 − dz² is −0.01, with z along the axis of Vzz; Cu2's d orbitals hold 9.79 electrons, and dxy + dx²−y² − (dxz + dyz)/2 − dz² is 0.00, with z along the axis of Vzz; Cu3's d orbitals hold 9.78 electrons, and dxy + dx²−y² − (dxz + dyz)/2 − dz² is +0.01, with z along the axis of Vzz. These counts move charge from anions to cations, so they compare only between sites with like neighbours, and to about 0.03 electron. A positive imbalance makes Vzz more positive, but uneven p orbitals, which aren't counted, often outweigh it.", "At Sn1 and Sn2, a coarser mesh of k-points may change the gradient by up to a quarter, or by 0.04 × 10²¹ V/m² where it is small.", "The remaining notes are on the crystal's structure and ground state.", "Another structure of this formula, one from the Materials Project in space group P6_3/mmc, lies 63 meV per atom below the crystal."]}, "run_times": {"this_property": ["r²SCAN single point with electric field gradients (12 atoms, 1,323 k-points): 16 s on 16 vCPUs (AMD EPYC).", "r²SCAN single point with electric field gradients (12 atoms, 500 k-points): 28 s on 4 vCPUs (AMD EPYC).", "r²SCAN single point (12 atoms, 500 k-points): 40 s on 4 vCPUs (AMD EPYC).", "Together these used 8.8 vCPU-minutes."]}}